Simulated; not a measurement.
{"formula": "Mg2Ir5GaSi2", "space_group": "P4/mbm", "property": "plasma frequency and Fermi velocity", "method": {"name": "r²SCAN", "program": "The DFT code and BoltzTraP2 26.3.1", "known_error": "In our tests on 28 metals, its plasma frequencies missed the measured ones by 13% in the median and were mostly too high, most of all in the magnets Fe and FeSn, at 1.7 and 2.6 times the measured."}, "notes": ["BoltzTraP2 interpolated the bands from 1216 irreducible k-points. The sums over the Fermi surface are at 300 K, without spin–orbit coupling. The plasma frequency is Drude's, unscreened. All electrons are taken to have one mean free path λ, which isn't calculated. Correlations that make electrons heavier are left out."], "values": {"plasma_frequency_eV": 4.19, "rms_fermi_velocity_1e5_m_per_s": 5.98, "resistivity_times_mean_free_path_1e-16_ohm_m2": 17.7, "lowest_plasma_frequency_eV": 2.76, "highest_plasma_frequency_eV": 6.12, "resistivity_times_mean_free_path_along_best_axis_1e-16_ohm_m2": 8.41, "resistivity_times_mean_free_path_along_worst_axis_1e-16_ohm_m2": 39.8}, "structure": {"cell": {"a": 9.436, "c": 3.314}, "sites": [["Mg", "4g", 0.1711, 0.6711, 0], ["Ir", "2c", 0, 0.5, 0.5], ["Ir", "8j", 0.0727, 0.2038, 0.5], ["Ga", "2a", 0, 0, 0], ["Si", "4g", 0.3701, 0.8701, 0]], "relaxed_in": "r²SCAN", "starting_structure": "a calculated one from the Alexandria database"}, "ground_state": {"method": "r²SCAN", "program": "dft", "energy_above_hull_meV_per_atom": 38, "magnetic_order": "none"}, "notes_on_the_results": {"notes": ["The plasma frequency is 2.76 eV in the ab plane and 6.12 along c, with a root mean square of 4.19. On their own k-mesh, these sums have 0.28 states per eV and atom at the Fermi level.", "The resistivity times λ is 39.8 × 10⁻¹⁶ Ω m² in the ab plane and 8.41 along c, with a harmonic mean of 17.7."]}, "run_times": {"this_property": ["r²SCAN single point with band energies, 10 runs (20 atoms, 144 k-points): from 15 s (bands at 40 k-points) to 55 s (bands at 320 k-points) on 16 vCPUs, summing to 6.3 min.", "BoltzTraP2, band interpolation and Boltzmann transport, 5 runs (20 atoms): from 3 s (10 bands, 40 irreducible k-points) to 25 s (12 bands, 1,216 irreducible k-points) on 4 vCPUs (AMD EPYC), summing to 50 s.", "Together these used 1.7 vCPU-hours."]}}